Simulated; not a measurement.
{"material": "Pnma TiSi(001) on Fm-3m Pd(111)", "family": "joints between two conductors", "design": {"substrate": "Pd", "film": "TiSi", "fit": 1}, "method": "One abrupt interface between two stoichiometric slabs in vacuum, at 0 K, with the film strained to the substrate. Indices are on the axes of each space group's standard setting. Each crystal was relaxed beforehand in r²SCAN+rVV10 in VASP. The learned potential PET-MAD ranked its faces and endings, and with D3 chose the arrangement, and but for magnetic metals and some other magnets set the film's thinning and inner displacements and each slab's far face, which DFT holds as they are. r²SCAN+rVV10 in our DFT code (PAW, 480 eV, dipole correction) relaxed up to 6 Å on each side of the interface, and the same atoms of each slab alone, for up to three pairs of endings. The values are those of the pair with the highest work of separation less the cost of its two cuts, which is the potential's less what the bare slabs gain in DFT.", "check_against_measurements": {"summary": "The works were compared with published values for 30 pairs. The 6 pairs of solid elements, whose values rest on estimated surface energies, were 0.27 J/m² off (root mean square), but the 24 of a metal on a carbide, nitride or boride, mostly measured as liquid drops and then raised by 28% (the median by which the solid metals' calculated surface energies exceed their liquids' measured surface tensions), were 1.3 J/m² too high on average, and their differences hardly beat predicting none (1.15 against 1.26 J/m²). The work functions of 41 faces, nearly all of elements, were 0.31 eV off, and 0.11 eV too low on average. Works between other compounds, and the distance, are unchecked. About a fifth of the library was added after this comparison: most of its magnets, ordered alloys and semimetals, every crystal of over 24 atoms, and those with Pr, Nd or a noble gas.", "properties": {"work of separation": {"bar": "missed, with an error in a change of 1.18 J/m², against a bar of 0.45 and 1.44 for predicting no change", "least_change_taken_as_resolved": "1.45 J/m²"}, "contact potential": {"bar": "missed, with an error in a change of 0.41 eV, against a bar of 0.30 and 0.82 for predicting no change", "least_change_taken_as_resolved": "0.45 eV"}}}, "warnings": ["Nothing tests how far the two crystals would react in time, or whether this interface could be grown. Other faces, endings or oxygen contents can give very different values."], "substrate": {"formula": "Pd", "space_group": "Fm-3m", "lattice_lengths_A": [3.897, 3.897, 3.897], "face": "(111)", "cells_in_the_ending": 1, "outer_planes_before_relaxing": "Pd, Pd at 2.3 Å", "bare_work_function_eV": 5.33}, "film": {"formula": "TiSi", "space_group": "Pnma", "lattice_lengths_A": [6.5, 3.627, 4.988], "face": "(001)", "cells_in_the_ending": 1, "outer_planes_before_relaxing": "TiSi, TiSi at 1.2 Å, TiSi at 2.5 Å", "on_the_relaxed_bare_face": "each element's outermost atom lies at a depth of 0.0 Å for Si and 0.1 Å for Ti", "note": "The lattice lengths are the unstrained crystal's, and the bare levels the strained film's.", "bare_work_function_eV": 3.95}, "fit": "2 cells of TiSi(001) on 7 of Pd(111), with [010] along [2-31], in 46.0 Å² and 82 atoms; the film is strained by +0.5% and −2.9% in the plane and +0.5% along its normal", "values": {"work_of_separation_J_per_m2": 4.21, "shortest_distance_across_A": 2.28, "contact_potential_eV": -1.38}, "standard_errors": {}, "definitions": {"work_of_separation_J_per_m2": "The energy to part the interface into two relaxed slabs, with the film still strained.", "shortest_distance_across_A": "The shortest distance between an atom of the substrate and one of the film.", "contact_potential_eV": "The film's work function less the substrate's, on the bare faces that join."}, "search": ["the learned potential PET-MAD, with D3's dispersion, relaxed 32 placings, and has a work of separation of 4.51 J/m² for this one", "TiSi ends, before relaxing and in one cell of its face, in TiSi, TiSi at 1.2 Å, TiSi at 2.5 Å"], "other_endings": [], "bonding": "shortest distance across 2.28 Å (Si–Pd, the film's atom first); contacts within 1.17 times their covalent radii and 0.7 Å of both atoms' shortest: Si–Pd 15.2 per nm² at 2.28–2.45 Å, Ti–Pd 19.5 per nm² at 2.34–3.05 Å", "structure": {"cell_A": [[-1.378, 7.16, 0.0], [-5.512, -4.773, 0.0], [0.0, 0.0, 38.4]], "symbols": "Pd Pd Pd Pd Pd Pd Pd Pd Pd Pd Pd Pd Pd Pd Pd Pd Pd Pd Pd Pd Pd Pd Pd Pd Pd Pd Pd Pd Pd Pd Pd Pd Pd Pd Pd Pd Pd Pd Pd Pd Pd Pd Ti Si Si Ti Ti Si Si Ti Ti Si Si Ti Ti Si Si Ti Ti Si Si Ti Ti Si Si Ti Ti Si Si Ti Ti Si Si Ti Ti Si Si Ti Ti Si Si Ti", "substrate_atoms": 42, "positions_from_the_learned_potential_A": [[-2.75, -1.59, 7.11], [-4.13, -0.8, 9.36], [-5.51, 0.0, 11.59], [-2.77, -1.59, 13.83], [-4.13, -0.82, 16.22], [-4.3, -2.31, 19.21], [-4.13, 0.8, 7.11], [-5.51, 1.59, 9.36], [0.0, 0.0, 11.59], [-4.12, 0.78, 13.84], [-5.49, 1.58, 16.04], [-5.52, 0.11, 18.45], [-1.38, 0.8, 7.11], [-2.75, 1.59, 9.36], [-4.13, 2.39, 11.59], [-1.38, 0.82, 13.82], [-2.78, 1.59, 16.11], [-2.81, 0.04, 18.51], [-2.75, 3.18, 7.11], [-4.13, 3.97, 9.36], [-4.13, -2.39, 11.59], [-2.75, 3.18, 13.82], [-4.17, 3.98, 16.04], [-4.27, 2.56, 18.38], [-5.51, 3.18, 7.11], [-5.51, -3.19, 9.36], [-1.38, 2.39, 11.59], [-5.52, 3.18, 13.81], [-5.49, -3.14, 16.06], [-0.02, 0.01, 18.18], [-5.51, -1.59, 7.11], [-1.38, 3.97, 9.36], [-2.76, 4.77, 11.59], [-5.49, -1.58, 13.83], [-1.35, 4.0, 16.03], [-1.38, 2.4, 18.27], [-1.38, 5.57, 7.11], [-1.38, -0.8, 9.36], [-2.76, 0.0, 11.59], [-1.38, 5.58, 13.8], [-1.41, -0.76, 16.01], [-2.79, 4.79, 18.16], [-4.62, 3.44, 31.19], [-5.91, 1.34, 31.29], [-2.72, 1.95, 30.34], [-1.32, 4.08, 30.11], [-5.03, 1.51, 28.82], [-3.63, 3.63, 28.79], [-6.06, -0.55, 27.7], [-1.94, 2.1, 27.65], [-4.45, 3.48, 26.36], [-5.84, 1.35, 26.29], [-2.74, 1.95, 25.22], [-1.35, 4.07, 25.16], [-5.03, 1.5, 23.86], [-3.64, 3.63, 23.81], [-6.07, -0.5, 22.74], [-1.96, 2.1, 22.63], [-4.45, 3.45, 21.41], [-5.83, 1.37, 21.08], [-2.93, 1.9, 20.12], [-1.43, 3.98, 20.28], [-3.93, -0.14, 31.19], [-5.23, -2.24, 31.29], [-2.03, -1.63, 30.34], [-0.63, 0.5, 30.11], [-4.34, -2.07, 28.82], [-2.94, 0.05, 28.79], [-5.37, -4.13, 27.7], [-2.63, 5.68, 27.65], [-3.76, -0.1, 26.36], [-5.15, -2.23, 26.29], [-2.05, -1.63, 25.22], [-0.66, 0.49, 25.17], [-4.35, -2.07, 23.88], [-2.95, 0.05, 23.79], [-5.35, -4.16, 22.76], [-2.67, 5.68, 22.6], [-3.79, -0.11, 21.38], [-5.15, -2.22, 21.42], [-2.16, -1.63, 20.18], [-0.78, 0.6, 20.32]], "relaxed_positions_A": [[-2.75, -1.59, 7.11], [-4.13, -0.8, 9.36], [-5.51, 0.0, 11.59], [-2.77, -1.59, 13.85], [-4.13, -0.83, 16.24], [-4.3, -2.31, 19.27], [-4.13, 0.8, 7.11], [-5.51, 1.59, 9.36], [0.0, 0.0, 11.59], [-4.12, 0.78, 13.85], [-5.5, 1.58, 16.05], [-5.55, 0.09, 18.41], [-1.38, 0.8, 7.11], [-2.75, 1.59, 9.36], [-4.13, 2.39, 11.59], [-1.38, 0.81, 13.83], [-2.79, 1.58, 16.11], [-2.82, 0.05, 18.57], [-2.75, 3.18, 7.11], [-4.13, 3.97, 9.36], [-4.13, -2.39, 11.59], [-2.76, 3.18, 13.83], [-4.17, 3.97, 16.06], [-4.27, 2.53, 18.42], [-5.51, 3.18, 7.11], [-5.51, -3.19, 9.36], [-1.38, 2.39, 11.59], [-5.52, 3.17, 13.81], [-5.49, -3.15, 16.07], [-0.02, 0.02, 18.2], [-5.51, -1.59, 7.11], [-1.38, 3.97, 9.36], [-2.76, 4.77, 11.59], [-5.49, -1.58, 13.84], [-1.37, 3.99, 16.04], [-1.38, 2.41, 18.28], [-1.38, 5.57, 7.11], [-1.38, -0.8, 9.36], [-2.76, 0.0, 11.59], [-1.39, 5.57, 13.81], [-1.42, -0.76, 16.04], [-2.83, 4.78, 18.2], [-4.61, 3.45, 31.3], [-5.91, 1.35, 31.4], [-2.72, 1.96, 30.45], [-1.32, 4.09, 30.22], [-5.03, 1.51, 28.93], [-3.62, 3.64, 28.9], [-6.05, -0.54, 27.81], [-1.93, 2.11, 27.76], [-4.44, 3.49, 26.47], [-5.84, 1.36, 26.4], [-2.73, 1.96, 25.33], [-1.34, 4.08, 25.25], [-5.05, 1.51, 23.96], [-3.64, 3.64, 23.89], [-6.07, -0.51, 22.81], [-1.97, 2.1, 22.68], [-4.43, 3.44, 21.47], [-5.83, 1.36, 21.23], [-2.87, 1.92, 20.16], [-1.41, 4.04, 20.32], [-3.93, -0.13, 31.3], [-5.22, -2.23, 31.4], [-2.03, -1.62, 30.45], [-0.63, 0.51, 30.22], [-4.34, -2.07, 28.93], [-2.94, 0.06, 28.9], [-5.36, -4.12, 27.81], [-2.62, 5.69, 27.76], [-3.75, -0.09, 26.47], [-5.15, -2.22, 26.4], [-2.04, -1.62, 25.33], [-0.65, 0.51, 25.26], [-4.36, -2.07, 23.97], [-2.95, 0.06, 23.88], [-5.36, -4.15, 22.83], [-2.68, 5.68, 22.66], [-3.77, -0.08, 21.47], [-5.14, -2.22, 21.47], [-2.17, -1.63, 20.23], [-0.74, 0.56, 20.36]], "largest_force_eV_per_A": 0.034}, "run_times": ["structure search with the learned potential PET-MAD and D3 (82 atoms): 127 s on 16 vCPUs (AMD EPYC).", "r²SCAN+rVV10 relaxation of a slab in our DFT code, 3 runs (40 to 82 atoms): 73 to 1,120 s each on 16 vCPUs (Intel Xeon).", "r²SCAN+rVV10 single point of a slab in our DFT code, 3 runs (40 to 82 atoms): 44 to 329 s each on 16 vCPUs (Intel Xeon)."]}